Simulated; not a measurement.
{"formula": "Sc2Au2Sn", "space_group": "P4/mbm", "property": "electron–phonon coupling and superconductivity", "method": {"name": "An attempt at harmonic phonons and their coupling to the electrons by linear response in PBEsol, with spin–orbit coupling", "program": "dft", "known_error": "In our tests on 11 heavy superconductors it gave 0.4 to 3.4 times the measured transition temperatures, and typically 0.8 times."}, "notes": ["The second relaxation has no spin–orbit coupling.", "It's in PBEsol since we don't run r²SCAN's linear response with spin–orbit coupling.", "The remaining notes are on the crystal's structure and ground state.", "A real form can lie above another if it is made at high pressure or temperature. DFT can also misrank two forms, as r²SCAN puts rutile above anatase, and hcp Co above bcc."], "structure": {"cell": {"a": 7.608, "c": 3.516}, "sites": [["Sc", "4g", 0.1671, 0.6671, 0], ["Au", "4h", 0.3701, 0.8701, 0.5], ["Sn", "2b", 0, 0, 0.5]], "relaxed_in": "r²SCAN", "starting_structure": "a calculated one from the Materials Project"}, "values": {"electron_phonon_coupling_lambda": null, "superconducting_temperature_K": null}, "ground_state": {"method": "r²SCAN", "program": "dft", "energy_above_hull_meV_per_atom": 50, "magnetic_order": "none"}, "notes_on_the_results": {"notes": ["No value is given. In PBEsol it has an imaginary harmonic phonon, of 7.4i meV at q = (0, 0, 0.5) in the reciprocal axes of the cell that is given. The crystal may distort, or be held by its atoms' own motion, or the functional may be wrong. In that phonon, Au has 60% of the atoms' mean square displacement and Sc 40%. That displacement is 60% along c and 40% in the plane of a and b. Of the mean square motion between Au and its nearest neighbours (Sc, Sn and Au), nearly all is across the bonds. For the linear response, the crystal was first relaxed again in PBEsol, where its volume is 2.4% smaller.", "The remaining notes are on the crystal's structure and ground state.", "Another structure of this formula, one from the Materials Project in space group P4_2/mnm, lies 17 meV per atom below the crystal."]}, "run_times": {"this_property": ["PBEsol single point, 2 runs (10 atoms): 7 s (63 k-points) and 11 s (448 k-points) on 4 vCPUs.", "PBEsol relaxation (10 atoms, 192 k-points, 6 steps): 19 s on 4 vCPUs (Intel Xeon).", "PBEsol+SOC DFPT electron–phonon coupling with its ground state, Boltzmann resistivity and Eliashberg equations, stopped early after an imaginary phonon (10 atoms, 216 k-points, 8-point q-mesh): 6.2 min on 60 vCPUs (AMD EPYC).", "Together these used 6.3 vCPU-hours."]}}